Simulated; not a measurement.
{"material": "amorphous SiO₂/largely crystalline HfO₂ with an oxide layer of 75% Nb and 25% Al", "family": "dipole layers between amorphous silica and largely crystalline hafnia", "design": {"dopant": "Nb", "codopant": "Al", "share": 25}, "added_cations_1e14_per_cm2": {"Al": 1.81, "Nb": 5.44}, "method": "Learned potentials made this structure. NEP89 quenched the two films, and PET-MAD relaxed them, and then, with every mass set to 25 u, melted the middle of the stack at 5000 K, held it at 3200 K for 4.5 ps, cooled it to 1400 K in 9 ps and then to 100 K, and relaxed it. r²SCAN at 500 eV (PAW, Γ point, dipole correction) then relaxed it for up to 12 steps, towards 0.12 eV/Å. Atoms tagged 0 stayed where the potentials put them, and those tagged 2 moved as one body. The undoped stacks' and crystalline oxides' values were calculated beforehand in the DFT code, with the same PAW files. A threshold shift is the vacuum step of a blank, which is the same stack with a layer of HfO₂, less this stack's.", "check_against_measurements": "This method missed its check: for six elements, differences between mean shifts were 0.32 V off, where 0.25 was allowed and predicting no change gives 0.44. That supports a large change's direction, and not its size. The other quantities are unchecked. Measured with Al alone, in other stacks: +40 mV for each 10¹⁴/cm² (Suarez-Segovia et al., IEEE Electron Device Letters), and +0.12 V for 0.56 nm of its oxide (Zheng et al., IEEE Transactions on Electron Devices, 2022). No measured shift was compared for Nb.", "limits": "There is no silicon channel, gate metal or fixed charge, and the layer was put at the interface by hand. The potentials have no explicit long-range electrostatics. PET-MAD's energies favour large dipoles more than r²SCAN's do, so it probably exaggerates differences between layers. The slab's free faces can set its gap. The melt's height is fixed by an assumed volume for each oxide, which the added thickness mostly repeats.", "note": "This is one small glass. Its step scatters from glass to glass by 0.6 to 1.2 V, depending on the layer, so only the mean of many is a prediction. A state's shares are as the DFT code divides it among the atoms, and another division would give other shares.", "zero_of_the_shifts": "The blank only adds HfO₂ to HfO₂, which should shift nothing, yet its vacuum step lies 0.26 ± 0.05 V from that of the stack with no layer, for an unknown cause. So the zero of these shifts is unsure by about that much, and those from the blank were mostly more negative than the measured ones. This layer's mean shift is negative from the blank and positive from the stack with no layer, so the calculation doesn't show which way it moves a threshold.", "threshold_shift_of_all_cells_V": {"mean": -0.023, "standard_error": 0.067, "cells": 127, "mean_from_the_stack_with_no_layer": 0.238}, "r2SCAN": {"vacuum_step_hafnia_less_silica_eV": -3.586, "slab_gap_eV": 2.227, "highest_filled_state_shares": {"O": 0.96, "Si": 0.03, "Hf": 0.0, "Al": 0.01, "Nb": 0.0}, "lowest_empty_state_shares": {"O": 0.33, "Si": 0.01, "Hf": 0.07, "Al": 0.0, "Nb": 0.59}, "threshold_shift_V": 1.725, "largest_force_left_eV_per_angstrom": 1.151, "dopants": {"Al": {"effective_coordination_number": 3.94, "oxygen_bond_angstrom": 1.762, "share_of_its_oxygens_on_Si": 0.75, "share_of_its_oxygens_on_Hf": 0.38}, "Nb": {"effective_coordination_number": 4.64, "oxygen_bond_angstrom": 1.917, "share_of_its_oxygens_on_Si": 0.19, "share_of_its_oxygens_on_Hf": 0.67}}, "Si_O_Si_bridges": 41, "oxygens_on_one_Si": 14, "O_O_bonds": 0}, "structure_from_the_learned_potentials": {"cell_angstrom": [10.5, 10.5, 29.0], "elements": "O O O O Si O Si O O O O O Si O O Si Si Si O Si Si O O O Si O Si O O Si O O O Si O O O O O Si Si O O Si O O O O O Si Si O O O O O O Si Si O Si O O O Si Si O O Si O O Si O Hf Hf O O O O O O O O O O O O Hf O O Hf Hf O O O Hf Hf O O Hf O Hf Hf O Hf Hf Hf Hf O O Hf O Hf O O O O O O O O O O Hf O O O O Hf Hf Hf Hf O O O O Hf O Hf O O Hf O O Al O O O O O O O Nb Nb O O O O Nb Al O O O Nb Nb O O O Nb O", "tags": "01001111001000010100011011110001001000001110110010001011111100011010110121211222221112211222122211121112112111222212111121112122211212222221211111111111111111111111111111", "positions_angstrom": [[7.958, 3.794, 7.374], [6.288, 9.04, 9.82], [5.118, 6.359, 5.074], [9.864, 5.05, 5.823], [2.946, 9.566, 9.358], [0.992, 2.852, 9.606], [3.544, 4.769, 10.224], [3.219, 1.371, 13.863], [9.252, 0.925, 7.525], [0.346, 1.408, 5.392], [1.303, 1.777, 11.901], [6.62, 9.999, 7.388], [1.799, 3.466, 8.336], [5.679, 4.941, 7.162], [5.818, 0.955, 5.215], [9.099, 7.93, 14.196], [1.825, 1.175, 6.07], [6.603, 0.019, 10.488], [1.164, 7.209, 6.28], [4.845, 2.131, 5.765], [5.746, 4.946, 5.53], [6.263, 3.547, 9.426], [6.604, 2.957, 11.84], [1.703, 10.051, 6.075], [1.112, 1.388, 10.322], [0.879, 0.2, 16.648], [8.142, 6.661, 11.729], [6.691, 7.351, 12.047], [5.318, 7.782, 7.403], [0.31, 5.913, 6.854], [3.46, 8.271, 5.729], [2.204, 5.523, 10.676], [8.858, 8.914, 8.554], [5.643, 9.071, 8.337], [3.0, 8.471, 10.527], [2.117, 8.838, 8.154], [7.311, 4.863, 5.065], [4.976, 3.59, 5.013], [1.847, 2.175, 7.358], [2.095, 8.552, 6.555], [9.544, 7.522, 9.165], [0.348, 7.72, 10.034], [7.867, 0.622, 9.721], [9.296, 1.217, 5.896], [9.185, 7.561, 12.649], [3.266, 4.026, 8.781], [4.357, 10.012, 8.654], [9.771, 6.56, 7.88], [8.463, 6.771, 10.171], [6.4, 3.652, 7.846], [5.002, 7.804, 5.803], [8.697, 2.614, 5.319], [1.544, 7.304, 12.628], [8.28, 0.032, 5.346], [10.358, 0.433, 9.884], [7.638, 7.739, 17.378], [4.706, 5.895, 10.427], [9.121, 0.04, 8.883], [5.538, 2.751, 10.648], [7.662, 8.673, 14.549], [6.719, 10.214, 5.75], [3.318, 1.574, 5.492], [5.481, 2.404, 7.275], [7.045, 3.362, 14.21], [6.792, 4.204, 12.831], [8.514, 4.124, 5.877], [2.383, 0.506, 9.862], [6.064, 8.851, 5.126], [1.763, 1.967, 13.441], [6.858, 10.192, 12.04], [1.253, 4.799, 7.587], [0.879, 10.132, 15.113], [6.263, 2.392, 22.163], [8.758, 9.211, 19.916], [7.727, 2.39, 23.556], [7.604, 7.376, 19.901], [4.735, 2.632, 18.326], [1.01, 5.893, 22.166], [1.01, 9.397, 22.163], [1.012, 2.396, 22.173], [8.985, 9.406, 21.965], [3.774, 7.646, 23.922], [7.09, 1.959, 19.0], [1.137, 6.074, 15.283], [4.605, 9.072, 18.332], [6.58, 4.138, 23.985], [3.737, 9.407, 21.966], [6.062, 9.004, 13.311], [3.852, 0.6, 16.889], [3.772, 4.144, 23.932], [5.15, 7.641, 22.456], [7.732, 5.889, 23.554], [10.198, 4.181, 20.303], [1.335, 7.645, 23.975], [8.988, 2.393, 21.974], [5.144, 0.643, 22.455], [5.586, 0.652, 18.253], [9.994, 2.418, 18.322], [4.474, 0.654, 20.125], [10.394, 0.646, 22.458], [10.048, 5.53, 18.011], [8.245, 9.591, 16.433], [3.383, 9.079, 19.907], [6.585, 7.64, 23.981], [6.171, 4.049, 18.555], [3.559, 2.569, 19.917], [7.732, 9.394, 23.552], [1.092, 4.048, 18.62], [7.537, 4.043, 17.082], [7.706, 4.392, 19.819], [2.482, 5.893, 23.552], [6.259, 9.392, 22.166], [2.481, 2.394, 23.56], [9.02, 4.144, 23.929], [1.705, 10.119, 19.359], [1.328, 0.643, 23.984], [6.878, 9.714, 19.419], [4.918, 7.617, 20.356], [3.605, 5.894, 15.026], [4.953, 4.15, 20.322], [9.019, 0.642, 23.93], [10.089, 7.668, 20.316], [1.002, 3.866, 16.589], [9.07, 5.96, 19.84], [6.577, 0.643, 23.981], [2.388, 4.275, 20.2], [3.77, 0.646, 23.928], [1.331, 4.147, 23.987], [10.397, 7.646, 22.453], [8.757, 2.552, 19.873], [3.64, 5.872, 19.664], [10.396, 4.142, 22.461], [1.903, 2.131, 18.806], [8.987, 5.895, 21.969], [9.024, 7.647, 23.922], [3.739, 5.89, 21.969], [2.481, 9.397, 23.55], [3.737, 2.398, 21.974], [5.144, 4.139, 22.46], [2.801, 5.037, 17.854], [6.261, 5.888, 22.17], [2.62, 7.434, 14.135], [6.46, 9.917, 16.933], [2.151, 9.186, 14.928], [5.129, 6.466, 11.997], [6.119, 1.852, 16.271], [9.096, 6.656, 15.17], [5.471, 6.035, 18.403], [8.609, 1.013, 15.904], [5.293, 10.341, 14.458], [1.828, 3.49, 14.059], [5.514, 5.124, 13.024], [7.812, 2.727, 15.758], [2.648, 4.432, 15.601], [4.409, 7.758, 13.082], [2.415, 7.396, 19.677], [4.115, 3.424, 11.035], [9.476, 9.782, 18.093], [0.539, 0.664, 18.423], [1.775, 7.225, 10.881], [8.054, 5.146, 12.327], [0.711, 0.936, 14.202], [9.804, 0.645, 20.238], [4.451, 1.285, 15.354], [6.213, 7.936, 18.556], [9.388, 3.827, 15.196], [5.439, 1.153, 10.423], [3.992, 3.208, 15.667], [10.12, 5.284, 16.033], [10.041, 9.108, 14.914]]}, "structure_after_r2SCAN": {"cell_angstrom": [10.5, 10.5, 29.0], "elements": "O O O O Si O Si O O O O O Si O O Si Si Si O Si Si O O O Si O Si O O Si O O O Si O O O O O Si Si O O Si O O O O O Si Si O O O O O O Si Si O Si O O O Si Si O O Si O O Si O Hf Hf O O O O O O O O O O O O Hf O O Hf Hf O O O Hf Hf O O Hf O Hf Hf O Hf Hf Hf Hf O O Hf O Hf O O O O O O O O O O Hf O O O O Hf Hf Hf Hf O O O O Hf O Hf O O Hf O O Al O O O O O O O Nb Nb O O O O Nb Al O O O Nb Nb O O O Nb O", "tags": "01001111001000010100011011110001001000001110110010001011111100011010110121211222221112211222122211121112112111222212111121112122211212222221211111111111111111111111111111", "positions_angstrom": [[7.958, 3.794, 7.374], [6.279, 9.019, 9.833], [5.118, 6.359, 5.074], [9.864, 5.05, 5.823], [2.954, 9.554, 9.345], [1.004, 2.836, 9.625], [3.553, 4.749, 10.244], [3.155, 1.191, 13.856], [9.252, 0.925, 7.525], [0.346, 1.408, 5.392], [1.212, 1.504, 11.867], [6.62, 9.999, 7.388], [1.799, 3.466, 8.336], [5.679, 4.941, 7.162], [5.818, 0.955, 5.215], [8.987, 7.85, 14.426], [1.825, 1.175, 6.07], [6.574, -0.004, 10.509], [1.164, 7.209, 6.28], [4.845, 2.131, 5.765], [5.746, 4.946, 5.53], [6.25, 3.537, 9.429], [6.602, 2.869, 11.818], [1.703, 10.051, 6.075], [1.095, 1.325, 10.246], [0.774, 0.073, 16.802], [8.208, 6.654, 11.78], [6.739, 7.302, 12.132], [5.318, 7.782, 7.403], [0.31, 5.913, 6.854], [3.46, 8.271, 5.729], [2.229, 5.527, 10.708], [8.858, 8.914, 8.554], [5.643, 9.071, 8.337], [3.018, 8.486, 10.543], [2.117, 8.838, 8.154], [7.311, 4.863, 5.065], [4.976, 3.59, 5.013], [1.847, 2.175, 7.358], [2.095, 8.552, 6.555], [9.582, 7.546, 9.16], [0.401, 7.722, 10.021], [7.872, 0.58, 9.782], [9.296, 1.217, 5.896], [9.179, 7.419, 12.904], [3.262, 4.028, 8.799], [4.357, 10.012, 8.654], [9.771, 6.56, 7.88], [8.526, 6.886, 10.245], [6.4, 3.652, 7.846], [5.002, 7.804, 5.803], [8.697, 2.614, 5.319], [1.577, 7.288, 12.662], [8.28, 0.032, 5.346], [10.357, 0.378, 9.824], [6.949, 7.884, 17.365], [4.744, 5.842, 10.487], [9.091, 0.031, 8.863], [5.524, 2.718, 10.626], [7.577, 8.679, 14.664], [6.719, 10.214, 5.75], [3.318, 1.574, 5.492], [5.481, 2.404, 7.275], [7.524, 3.359, 14.055], [6.953, 4.127, 12.738], [8.514, 4.124, 5.877], [2.392, 0.505, 9.79], [6.064, 8.851, 5.126], [1.67, 1.632, 13.383], [6.737, 10.185, 12.094], [1.253, 4.799, 7.587], [0.837, 9.927, 15.279], [6.031, 2.131, 22.472], [8.611, 9.0, 20.138], [7.496, 2.128, 23.865], [7.564, 7.079, 19.861], [4.604, 2.338, 18.588], [0.778, 5.631, 22.475], [0.778, 9.136, 22.472], [0.781, 2.134, 22.482], [8.754, 9.144, 22.274], [3.542, 7.385, 24.231], [6.924, 1.748, 19.332], [1.019, 5.997, 15.415], [4.46, 8.853, 18.595], [6.348, 3.876, 24.294], [3.505, 9.145, 22.276], [6.018, 8.932, 13.335], [3.84, 0.402, 17.085], [3.54, 3.883, 24.242], [4.918, 7.379, 22.766], [7.501, 5.628, 23.864], [10.056, 3.901, 20.596], [1.103, 7.384, 24.284], [8.756, 2.132, 22.283], [4.912, 0.381, 22.764], [5.387, 0.356, 18.63], [9.836, 2.159, 18.565], [4.268, 0.396, 20.509], [10.162, 0.384, 22.767], [9.95, 5.379, 18.351], [8.104, 9.644, 16.533], [3.194, 8.85, 20.213], [6.354, 7.379, 24.29], [6.045, 3.749, 18.86], [3.39, 2.311, 20.204], [7.501, 9.133, 23.861], [1.015, 3.874, 18.87], [7.285, 3.788, 17.304], [7.586, 4.146, 20.094], [2.25, 5.631, 23.861], [6.028, 9.13, 22.476], [2.249, 2.132, 23.869], [8.788, 3.883, 24.238], [1.56, 9.89, 19.536], [1.097, 0.381, 24.293], [6.725, 9.446, 19.688], [4.767, 7.395, 20.671], [3.396, 5.509, 14.767], [4.768, 3.864, 20.637], [8.788, 0.38, 24.239], [9.898, 7.441, 20.654], [0.974, 3.842, 16.813], [8.975, 5.69, 20.15], [6.345, 0.381, 24.29], [2.208, 3.944, 20.568], [3.539, 0.384, 24.238], [1.1, 3.885, 24.296], [10.166, 7.384, 22.762], [8.634, 2.3, 20.149], [3.446, 5.624, 20.072], [10.164, 3.881, 22.77], [1.773, 1.92, 19.004], [8.755, 5.634, 22.278], [8.793, 7.385, 24.231], [3.508, 5.629, 22.278], [2.25, 9.136, 23.859], [3.506, 2.136, 22.284], [4.913, 3.878, 22.769], [2.555, 5.055, 18.404], [6.029, 5.627, 22.479], [2.663, 7.303, 14.149], [6.497, 10.423, 17.103], [2.097, 8.956, 15.155], [5.21, 6.343, 12.056], [5.877, 2.078, 15.704], [8.935, 6.704, 15.561], [5.263, 5.719, 18.729], [8.539, 1.023, 15.943], [5.068, 10.0, 14.644], [1.514, 3.202, 13.886], [5.68, 5.024, 13.075], [7.698, 2.704, 15.787], [2.278, 4.133, 15.322], [4.427, 7.606, 13.124], [2.232, 7.194, 20.18], [4.108, 3.392, 11.05], [9.275, 9.606, 18.266], [0.404, 0.463, 18.591], [1.811, 7.23, 10.894], [8.155, 5.078, 12.153], [0.688, 0.644, 14.249], [9.65, 0.386, 20.509], [4.291, 1.039, 15.455], [5.959, 7.581, 18.822], [9.334, 3.914, 15.569], [5.413, 1.124, 10.401], [3.399, 2.866, 15.924], [10.057, 5.341, 16.352], [9.962, 9.002, 15.113]]}, "run_times": ["melt and quench of 2 cells with the learned potential PET-MAD, 64 runs (170 atoms): 2,141 to 6,332 s each on 4 vCPUs (AMD EPYC, Intel Xeon).", "r²SCAN relaxation, 128 runs (170 atoms): 119 to 1,205 s each on 16 vCPUs (AMD EPYC, Intel Xeon).", "HSE06 single point, 4 runs (170 atoms): 407 to 812 s each on 16 vCPUs (AMD EPYC)."]}